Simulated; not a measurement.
{"formula": "Na8Ga2O7", "space_group": "P2_1/c", "property": "self-trapping of a carrier as a small polaron", "of": {"carrier": "electron"}, "method": {"name": "r²SCAN supercell at one k-point, searched from several distortions in PBEsol, with the carrier's self-interaction avoided by taking its energy from an orbital of the distorted, neutral cell and its forces from a run with a twentieth of it", "program": "VASP 6.6.1, with our DFT code for the permittivities", "known_error": "In 34 cases in oxides and halides, of which only three were free holes, it agreed with measurement on whether a carrier traps itself."}, "notes": ["Only a few of the crystal's bonds and sites were distorted, so a trap elsewhere isn't ruled out.", "The remaining notes are on the crystal's structure and ground state.", "The gap in r²SCAN is typically 20 to 30% too narrow, by our tests."], "values": {"trapping_energy_eV": 0.0}, "structure": {"cell": {"a": 8.611, "b": 10.914, "c": 9.969, "beta": 107.69}, "sites": [["Na", "4e", -0.0002, 0.2321, 0.1277], ["Na", "4e", 0.0687, 0.0281, 0.6434], ["Na", "4e", 0.1596, 0.5039, 0.4828], ["Na", "4e", 0.2132, 0.2502, 0.9294], ["Na", "4e", 0.2435, 0.5539, 0.7904], ["Na", "4e", 0.3824, 0.026, 0.5781], ["Na", "4e", 0.3946, 0.7402, 0.4679], ["Na", "4e", 0.4139, 0.0381, 0.8566], ["Ga", "4e", 0.1927, 0.7158, 0.154], ["Ga", "4e", 0.4068, 0.2026, 0.226], ["O", "4e", 0.0446, 0.6526, 0.6073], ["O", "4e", 0.1729, 0.616, 0.9976], ["O", "4e", 0.1784, 0.6184, 0.3013], ["O", "4e", 0.2503, 0.1757, 0.6834], ["O", "4e", 0.3979, 0.1115, 0.379], ["O", "4e", 0.394, 0.1106, 0.0675], ["O", "4e", 0.3971, 0.7021, 0.7175]], "relaxed_in": "r²SCAN", "starting_structure": "a measured one from the Crystallography Open Database"}, "ground_state": {"method": "r²SCAN", "program": "our DFT code", "energy_above_hull_meV_per_atom": 0, "magnetic_order": "none"}, "notes_on_the_results": {"notes": ["The supercell has 68 atoms, and its images lie 8.6 Å apart. In that cell, at one mean-value k-point, away from Γ, VASP relaxed five starting distortions with PBEsol, in which none bound the electron, and then the likeliest of them with r²SCAN. In r²SCAN, at that k-point, the undistorted cell's lowest empty orbital is 49% on O, 37% on Na and 14% on Ga, counting only what lies within spheres about the atoms, which would miss much of it if it is s-like.", "No self-trapped electron was found. From the likeliest starting structure it spread too far to count as localised in both functionals, even when the forces that it exerts on the atoms were artificially increased. So the trapping energy is given as 0. A large polaron, wider than the cell, isn't ruled out.", "A starting distortion around a single atom was calculated for Na and Ga, and for no other element. A lower state may have been missed, since the starting structures covered two of the eight sites of Na."]}, "run_times": {"this_property": ["Our DFT code, r²SCAN single point (68 atoms, 12 k-points): 8 s on 16 vCPUs (AMD EPYC).", "Our DFT code, r²SCAN DFPT Γ-point phonons, permittivity and Born charges with their ground state (68 atoms, 12 k-points, further k-points of its own for the field's response): 6.3 min on 16 vCPUs (AMD EPYC).", "pydefect, finite-size charge corrections: 3 s on 4 vCPUs (AMD EPYC)."]}}